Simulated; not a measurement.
{"formula": "K3AmF7", "space_group": "Cm", "property": "band gap", "method": {"name": "HSE06, without phonons or spin–orbit coupling", "program": "our DFT code", "known_error": "We have no test on such magnets, and in our tests on four magnetic dioxides of actinides HSE06 missed the measured gap by 0.3 eV on average."}, "notes": ["The least direct gap is taken within one spin.", "With americium this gap may depend on the code: in our one test, of its diiodide, VASP's was 0.4 eV narrower than our DFT code's.", "Spin–orbit coupling, which is left out, splits a partly filled f shell, and may change this gap markedly.", "Coordinates of k are in the reciprocal axes of the conventional cell.", "The remaining notes are on the crystal's structure and ground state.", "Nearly all the compounds of Am from which the hull is built are copies of like elements' compounds, so a missing competing phase is likelier than usual.", "A partly filled 5f shell has several states in r²SCAN, and a calculation can end in one that is up to 0.1 eV per atom above the lowest, with another gap and another ranking of the magnetic orders. In our tests against measurement, r²SCAN bound trivalent americium too weakly, by about 0.8 eV for each Am atom, and tetravalent by 0.4. So it can make americium divalent where it really isn't.", "r²SCAN puts the filled 5f levels of americium too high and the empty ones too low, so the real gap may be much wider than r²SCAN's, as it was by 1.5 to 2 eV in our tests of three dioxides.", "r²SCAN can choose the wrong magnetic order, or give one to a crystal that really has none."], "caution": "The crystal's structure or ground state is in some doubt; see the notes after the results.", "values": {"band_gap_eV": 3.53, "gap_type": "indirect, but nearly direct", "valence_top_at": "Γ", "conduction_bottom_at": "zone-boundary point k = (0, 1, 0)", "least_direct_gap_eV": 3.56, "least_direct_gap_at": "Γ", "band_gap_with_spin_orbit_eV": null}, "structure": {"cell": {"a": 8.757, "b": 8.176, "c": 7.154, "beta": 125.88}, "sites": [["K", "2a", 0, 0, 0], ["K", "4b", -0.0026, 0.2658, 0.5221], ["Am", "2a", 0.4565, 0, 0.9891], ["F", "2a", 0.1347, 0, 0.7616], ["F", "2a", 0.3631, 0, 0.2246], ["F", "2a", 0.6496, 0, 0.8825], ["F", "4b", 0.1197, 0.3063, 0.2378], ["F", "4b", 0.3615, 0.2147, 0.7659]], "relaxed_in": "r²SCAN", "starting_structure": "a guess, made by putting other elements into another crystal's structure, with its cell estimated from like compounds, by learned potentials and a fit to DFT's volumes"}, "ground_state": {"method": "r²SCAN", "program": "our DFT code", "energy_above_hull_meV_per_atom": 17, "band_gap_eV": 1.17, "band_gap_with_spin_orbit_eV": 1.01, "magnetic_order": "ferromagnetic", "kind_of_order_is_decided_in_this_method": false}, "notes_on_the_results": {"notes": ["Both edges belong to the majority spin.", "HSE06 with spin–orbit coupling isn't set up here for magnets. The change that the coupling makes in r²SCAN would leave a gap of 3.36 eV, but what it does to this partly filled shell there needn't hold in HSE06.", "The remaining notes are on the crystal's structure and ground state.", "The ground state's moments on americium are the spins alone, without the orbital moments that spin–orbit coupling brings. The real moments on americium, and their order, may be quite different, or they may vanish.", "The magnetic order is undecided, since the lowest states are too close to rank with confidence."]}, "run_times": {"this_property": ["Our DFT code, HSE06 single point with band energies, 2 runs (11 atoms, 32 k-points, bands at 4 k-points, spin-polarised): 2.9 to 3.2 min each on 16 vCPUs (Intel Xeon).", "Our DFT code, PBEsol+U single point, 2 runs (11 atoms, 12 k-points, spin-polarised): 19 to 32 s each on 4 vCPUs (Intel Xeon).", "Our DFT code, PBEsol+U search for the lowest filling of the orbitals (11 atoms, 12 k-points, spin-polarised, light settings): 70 s on 4 vCPUs (Intel Xeon).", "Together these used 1.8 vCPU-hours."]}}